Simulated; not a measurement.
{"formula": "Cs2PuI4Br2", "space_group": "C2/m", "property": "magnetic ground state among collinear orders", "method": {"name": "r²SCAN+rVV10", "program": "dft", "known_error": "On compounds of Ce, Yb and the actinides in our tests, it told rightly whether a magnet has a net moment or is an antiferromagnet in 29 of 41, and gave moments to 30 of 43 that have no magnetic order."}, "notes": ["The moments are spins alone, and a site's is that within a sphere whose radius is about 0.4 of its atom's shortest bond.", "The values with spin–orbit coupling rest on a further run, with no atom moved and the spins started along c. All the others leave it out. A small change in an actinide's spin doesn't show that the coupling matters little.", "A partly filled 5f shell has several states in r²SCAN, and a calculation can end in one that is up to 0.1 eV per atom above the lowest, with another gap and another ranking of the magnetic orders.", "The moments on plutonium are the spins alone, without the orbital moment, which opposes the spin and is usually as large or larger. The real moments on plutonium, and their order, may be quite different, or they may vanish.", "r²SCAN puts the filled 5f levels of plutonium too high and the empty ones too low, so the real gap may be much wider than r²SCAN's, as it was by 1.5 to 2 eV in our tests of three dioxides."], "caution": "Some of these results are doubtful; see the notes after them.", "values": {"magnetic_order": "antiferromagnetic", "kind_of_order_is_decided_in_this_method": true, "net_moment_μB_per_formula_unit": 0.0, "site_moments_μB": {"Pu": [4.13, -4.13], "I": [0.05, -0.05], "Br": [0.05, -0.05]}, "with_spin_orbit": {"sizes_of_spin_moments_μB": {"Pu": 3.92}}, "without_it_on_the_same_k_points": {"sizes_of_spin_moments_μB": {"Pu": 4.13}}, "list_of_orders": [{"order": "the ground state's order (spins opposed in none of the Pu–Pu pairs at 6.83 Å and half at 7.97 Å)", "energy_meV_per_magnetic_atom": -5.5}, {"order": "spins opposed in all of the Pu–Pu pairs at 6.83 Å and half at 7.97 Å", "energy_meV_per_magnetic_atom": -4.8}, {"order": "spins opposed in none of the Pu–Pu pairs at 6.83 Å and all at 7.97 Å", "energy_meV_per_magnetic_atom": -1.8}, {"order": "spins opposed in all of the Pu–Pu pairs at 6.83 Å and all at 7.97 Å", "energy_meV_per_magnetic_atom": -1.6}, {"order": "parallel spins", "energy_meV_per_magnetic_atom": 0}]}, "structure": {"cell": {"a": 13.679, "b": 8.199, "c": 6.826, "beta": 96.02}, "sites": [["Cs", "4i", 0.3411, 0, 0.7214], ["Pu", "2a", 0, 0, 0], ["I", "8j", 0.0988, 0.2553, 0.7764], ["Br", "4i", 0.1551, 0, 0.2868]], "relaxed_in": "r²SCAN+rVV10", "starting_structure": "a calculated one from the Alexandria database"}, "ground_state": {"method": "r²SCAN+rVV10", "program": "dft", "energy_above_hull_meV_per_atom": 6}, "notes_on_the_results": {"notes": ["By their coarse meshes of k-points, the list's energies can be several meV off.", "Spins are parallel out to 6.83 Å, and opposed in half of the Pu–Pu pairs at 7.97 Å and in all at 8.20 Å. The spins form alternating (110) layers, 7.0 Å apart. With its spins parallel, the net moment is 4.00 μB per formula unit, which counts the spin outside the spheres too.", "This is the lowest state found from six collinear starts. The list's distances and energies, per Pu, are from rougher runs with fewer k-points, on the structure relaxed from parallel spins. With the full k-points, and relaxed only where that promised a gain, this state lies 5.5 meV per Pu below parallel spins. Relaxing this order promised next to no gain, so its structure is the one to which the parallel start relaxed. The list leaves out further states, from +0.7 up."]}}